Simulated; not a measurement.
{"material": "amorphous La₀.₉Ti₀.₁O₀.₉₄N₀.₄ on 4H-SiC", "family": "amorphous insulators on GaN and silicon carbide", "design": {"channel": "4H-SiC", "host": "La", "guest": "Ti", "share": 0.1, "nitrogen": 0.3}, "what": "one cell of amorphous La₀.₉Ti₀.₁O₀.₉₄N₀.₄", "formula": "La36Ti4N16O38", "method": "Quenched from the melt with the learned potential PET-MAD, which also gave the vibrations, and relaxed with its cell in r²SCAN (our DFT code). The gap with vibrations is from one snapshot, so its difference from the gap at rest is noisy. A gap is at Γ. It passes over one filled level for every 20 anions, and up to as many empty ones that are spread over fewer than ten atoms. The optical permittivity is from r²SCAN in VASP.", "check_against_measurements": {"summary": "Barriers for holes were compared with 18 photoemission values from three groups, mostly of simple oxides on GaN. A change of insulator within one group's values was 0.63 eV off, against 1.03 eV for predicting no change, but among the metal oxides alone it was hardly better than predicting no change. Barriers for electrons failed the same check (1.6 eV off, no better than no change), and oxynitrides, the interface's own dipole and the other properties are unchecked.", "properties": {"barrier for holes": {"bar": "missed, with an error in a change of 0.63 eV, where 0.5 was allowed and predicting no change gives 1.03", "least_change_taken_as_resolved": "0.65 eV"}}, "failed": {"barrier for electrons": "an error in a change of 1.63 eV, against a bar of 0.50 and 1.60 for predicting no change"}}, "known_limit": "Against 12 measured cases on GaN and SiC, ten of this method's conduction edges were within about 0.8 eV, as often high as low. MgO's was about 3 eV too low, and that of an oxide of Al and Ti 1.5 eV too high. So a change in the barrier for electrons between insulators was no better than predicting none.", "caveats": ["By our own rule, a cell is partly crystallised if its cations' strongest Bragg peak is over half a perfect crystal's. Glassy ones have 0.15 to 0.4 of it, and some lie between.", "The hybrid's gaps of these glasses can miss those of real films by about 2 eV either way. Silica's is 9.9 eV against a measured 8.9 (Afanas'ev and Stesmans, 2000), and MgO's barriers on GaN are 2.3 eV for holes and 0.1 for electrons, against a measured 1.2 and 2.8 (Supardan and colleagues, 2019)."], "quench_ps": 14.1, "partly_crystallised": false, "density_g_cm3": 5.636, "optical_permittivity_zz": 4.9, "gap_ev": {"r2scan": 2.058, "hse06": 2.781, "dielectric_dependent_pbe0": 3.189, "dielectric_dependent_pbe0_with_vibrations": 3.004}, "cations": {"La": {"anions_around": 5.667, "median_bond_angstrom": 2.467}, "Ti": {"anions_around": 4.0, "median_bond_angstrom": 1.866}}, "largest_force_left_ev_angstrom": 0.046, "structure_from_learned_potential": {"lattice_angstrom": [[12.046, 0.0, 0.0], [0.0, 12.046, 0.0], [0.0, 0.0, 12.046]], "sites_fractional": [["La", 0.815, 0.7217, 0.8335], ["La", 0.7253, 0.399, 0.3619], ["N", 0.3278, 0.495, 0.6877], ["La", 0.1106, 0.5338, 0.6674], ["O", 0.8595, 0.4006, 0.1094], ["N", 0.9442, 0.8766, 0.9963], ["N", 0.6446, 0.2526, 0.471], ["La", 0.8773, 0.764, 0.1716], ["O", 0.3993, 0.6672, 0.8687], ["La", 0.7978, 0.9189, 0.4578], ["N", 0.4852, 0.6823, 0.3902], ["O", 0.1098, 0.1613, 0.6604], ["La", 0.4733, 0.3223, 0.156], ["Ti", 0.0571, 0.0045, 0.3563], ["O", 0.8946, 0.3, 0.6507], ["O", 0.7464, 0.7724, 0.343], ["O", 0.3791, 0.1861, 0.7876], ["N", 0.5992, 0.6985, 0.1078], ["O", 0.0772, 0.9092, 0.4745], ["Ti", 0.2122, 0.2441, 0.0316], ["La", 0.79, 0.1158, 0.2451], ["O", 0.8902, 0.0698, 0.7705], ["La", 0.1721, 0.5523, 0.19], ["N", 0.0169, 0.6715, 0.2603], ["La", 0.2852, 0.0275, 0.852], ["O", 0.3647, 0.2106, 0.0286], ["La", 0.7859, 0.4459, 0.721], ["O", 0.8994, 0.0792, 0.5223], ["O", 0.07, 0.4287, 0.3196], ["La", 0.0585, 0.0163, 0.0897], ["La", 0.2661, 0.2858, 0.3639], ["La", 0.5916, 0.8798, 0.6919], ["La", 0.7511, 0.1617, 0.634], ["La", 0.2577, 0.8044, 0.37], ["O", 0.661, 0.0068, 0.3299], ["N", 0.6804, 0.8711, 0.8629], ["N", 0.4028, 0.2803, 0.5171], ["La", 0.9802, 0.495, 0.9589], ["O", 0.1363, 0.152, 0.9334], ["O", 0.1663, 0.9524, 0.2633], ["La", 0.3181, 0.753, 0.7085], ["La", 0.5232, 0.2608, 0.8784], ["La", 0.121, 0.7891, 0.9317], ["N", 0.883, 0.1575, 0.0632], ["O", 0.4055, 0.9392, 0.3434], ["N", 0.9267, 0.9805, 0.2749], ["La", 0.3407, 0.0236, 0.1681], ["O", 0.1696, 0.8959, 0.7586], ["O", 0.2031, 0.6519, 0.5045], ["O", 0.7561, 0.7937, 0.6054], ["O", 0.4686, 0.4316, 0.9458], ["O", 0.6499, 0.253, 0.0431], ["La", 0.2772, 0.5126, 0.9022], ["La", 0.0008, 0.2365, 0.8179], ["La", 0.5155, 0.8089, 0.9649], ["N", 0.69, 0.5814, 0.8381], ["O", 0.8554, 0.6367, 0.0169], ["O", 0.9363, 0.5682, 0.7723], ["O", 0.5072, 0.7058, 0.6425], ["O", 0.1741, 0.1765, 0.1613], ["La", 0.0019, 0.5861, 0.4156], ["La", 0.9985, 0.2641, 0.4963], ["La", 0.3658, 0.5333, 0.4912], ["La", 0.81, 0.0005, 0.9304], ["Ti", 0.801, 0.2855, 0.0215], ["O", 0.097, 0.1543, 0.3744], ["N", 0.3441, 0.4358, 0.2708], ["O", 0.4202, 0.8983, 0.7881], ["O", 0.6443, 0.0165, 0.5654], ["N", 0.1403, 0.3788, 0.0535], ["N", 0.6138, 0.3123, 0.7078], ["O", 0.1534, 0.3813, 0.5321], ["O", 0.8198, 0.5259, 0.47], ["La", 0.6533, 0.6602, 0.4946], ["La", 0.5116, 0.1004, 0.4293], ["La", 0.4622, 0.5994, 0.223], ["La", 0.5139, 0.545, 0.7584], ["N", 0.2236, 0.9352, 0.0133], ["O", 0.1396, 0.6109, 0.0089], ["O", 0.6095, 0.4497, 0.2146], ["O", 0.2918, 0.6996, 0.2241], ["N", 0.8455, 0.3457, 0.8869], ["O", 0.5669, 0.4835, 0.5368], ["La", 0.0113, 0.2983, 0.1975], ["La", 0.5695, 0.8431, 0.2634], ["O", 0.4991, 0.9385, 0.1061], ["La", 0.6849, 0.5385, 0.0368], ["Ti", 0.5473, 0.3313, 0.5643], ["La", 0.0359, 0.9903, 0.6491], ["La", 0.2731, 0.2958, 0.671], ["O", 0.1254, 0.3992, 0.805], ["O", 0.1775, 0.6563, 0.7917], ["O", 0.8657, 0.2691, 0.3322], ["O", 0.4165, 0.1821, 0.2761]]}, "structure_after_r2scan": {"lattice_angstrom": [[11.688, 0.05, -0.027], [0.05, 12.243, 0.005], [-0.027, 0.005, 12.405]], "sites_fractional": [["La", 0.8207, 0.7134, 0.8525], ["La", 0.7196, 0.3966, 0.3702], ["N", 0.3229, 0.4977, 0.6934], ["La", 0.1022, 0.5334, 0.6724], ["O", 0.8682, 0.391, 0.1006], ["N", 0.9422, 0.8699, 0.0022], ["N", 0.6455, 0.2491, 0.482], ["La", 0.8812, 0.7533, 0.1718], ["O", 0.3963, 0.6714, 0.8666], ["La", 0.8012, 0.9269, 0.4496], ["N", 0.5036, 0.6754, 0.3909], ["O", 0.1099, 0.1593, 0.6587], ["La", 0.4715, 0.3218, 0.1573], ["Ti", 0.0598, 0.0186, 0.3515], ["O", 0.887, 0.2972, 0.6525], ["O", 0.7543, 0.7771, 0.3389], ["O", 0.3569, 0.204, 0.8048], ["N", 0.6038, 0.6962, 0.1058], ["O", 0.0705, 0.9214, 0.4649], ["Ti", 0.2128, 0.2397, 0.0279], ["La", 0.7753, 0.121, 0.2346], ["O", 0.8904, 0.0635, 0.77], ["La", 0.1786, 0.5512, 0.1836], ["N", 0.0315, 0.672, 0.2645], ["La", 0.2846, 0.0282, 0.8527], ["O", 0.3702, 0.2028, 0.0343], ["La", 0.7792, 0.4384, 0.7297], ["O", 0.8939, 0.0844, 0.5287], ["O", 0.0838, 0.4269, 0.3119], ["La", 0.0568, 0.0165, 0.0881], ["La", 0.2675, 0.3038, 0.3685], ["La", 0.5956, 0.8676, 0.6877], ["La", 0.743, 0.1546, 0.6409], ["La", 0.2454, 0.8062, 0.3571], ["O", 0.6576, 0.0079, 0.3318], ["N", 0.6811, 0.8665, 0.8605], ["N", 0.4002, 0.2798, 0.5196], ["La", 0.9838, 0.4836, 0.9581], ["O", 0.1308, 0.149, 0.9355], ["O", 0.1649, 0.9606, 0.2571], ["La", 0.3075, 0.7568, 0.711], ["La", 0.5182, 0.2654, 0.8828], ["La", 0.1277, 0.7879, 0.9394], ["N", 0.8782, 0.1511, 0.0598], ["O", 0.4033, 0.9365, 0.3381], ["N", 0.9243, 0.0025, 0.2742], ["La", 0.3469, 0.0289, 0.1669], ["O", 0.1637, 0.9006, 0.7639], ["O", 0.2083, 0.664, 0.5051], ["O", 0.7593, 0.7974, 0.5887], ["O", 0.4669, 0.434, 0.9466], ["O", 0.6453, 0.2591, 0.0459], ["La", 0.2769, 0.5116, 0.8976], ["La", 0.0002, 0.2311, 0.8118], ["La", 0.5143, 0.8084, 0.968], ["N", 0.6873, 0.5812, 0.8474], ["O", 0.8609, 0.6264, 0.0247], ["O", 0.9284, 0.5612, 0.7743], ["O", 0.4957, 0.6986, 0.6338], ["O", 0.1711, 0.1731, 0.1533], ["La", 0.0207, 0.5771, 0.4141], ["La", 0.9865, 0.2617, 0.4973], ["La", 0.3808, 0.559, 0.5026], ["La", 0.8099, 0.994, 0.9279], ["Ti", 0.8012, 0.2805, 0.0194], ["O", 0.1017, 0.1656, 0.3736], ["N", 0.3484, 0.4396, 0.2629], ["O", 0.4199, 0.8996, 0.7807], ["O", 0.6332, 0.0119, 0.5676], ["N", 0.1461, 0.3744, 0.0516], ["N", 0.6052, 0.3082, 0.7111], ["O", 0.1359, 0.389, 0.5347], ["O", 0.833, 0.523, 0.4588], ["La", 0.6757, 0.6587, 0.4878], ["La", 0.5064, 0.0998, 0.433], ["La", 0.4717, 0.597, 0.2274], ["La", 0.5137, 0.5507, 0.7583], ["N", 0.2345, 0.9356, 0.0112], ["O", 0.1429, 0.6079, 0.0071], ["O", 0.6162, 0.4462, 0.2165], ["O", 0.3001, 0.7008, 0.2223], ["N", 0.8406, 0.3365, 0.885], ["O", 0.5812, 0.4805, 0.5421], ["La", 0.0144, 0.2944, 0.2015], ["La", 0.5693, 0.8414, 0.2641], ["O", 0.5097, 0.9377, 0.1081], ["La", 0.6809, 0.5338, 0.0368], ["Ti", 0.5467, 0.3312, 0.5684], ["La", 0.0345, 0.991, 0.6455], ["La", 0.2698, 0.2999, 0.6672], ["O", 0.1175, 0.4001, 0.8053], ["O", 0.1633, 0.6617, 0.7912], ["O", 0.8585, 0.2693, 0.3259], ["O", 0.4194, 0.1867, 0.2796]]}, "run_times": ["r²SCAN and HSE06 on the channel's crystal in our DFT code (8 atoms): 8 s on 16 vCPUs (Intel Xeon).", "melt, quench and vibrations of the glass with PET-MAD, 6 runs (94 atoms): 1,612 to 3,004 s each on 4 vCPUs (AMD EPYC).", "r²SCAN relaxation of the glass in our DFT code, 6 runs (94 atoms): 431 to 1,083 s each on 16 vCPUs (Intel Xeon).", "levels of the glass in our DFT code, once with HSE06 and twice with dielectric-dependent PBE0, 6 runs (94 atoms): 451 to 724 s each on 16 vCPUs (Intel Xeon).", "melt and quench of the insulator on the channel with PET-MAD, 10 runs (270 atoms): 1,192 to 2,024 s each on 16 vCPUs (AMD EPYC).", "r²SCAN relaxation of the stack in our DFT code, 10 runs (366 atoms): 416 to 1,172 s each on 16 vCPUs (Intel Xeon)."]}